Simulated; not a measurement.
{"formula": "PtGe", "space_group": "Pnma", "property": "relaxed structure and ground state", "method": {"name": "r²SCAN", "program": "VASP 6.6.1", "in_general": "The crystal is relaxed with density functional theory in VASP, a plane-wave PAW code, using r²SCAN, a meta-GGA functional, with spin. DFT starts from a learned potential's guess (PET-MAD or PET-OMat) where that lies near the starting structure, and from the starting structure too where the guess goes far. A few collinear magnetic orders are tried wherever a moment survives, and the relaxation keeps the starting symmetry unless such an order lowers it. All this is at 0 K, for perfectly ordered crystals, without zero-point energy, spin–orbit coupling, a Hubbard U or long-range dispersion forces. VASP gives the energies, forces and stresses, and our own optimiser moves the atoms and the cell, with the stress corrected for the finite cutoff."}, "values": {"volume_Å3_per_atom": 16.43, "density_g_per_cm3": 13.53, "formation_energy_eV_per_atom": -0.476, "cohesive_energy_eV_per_atom": 5.24, "band_gap_eV": 0.0, "magnetic_order": "none"}, "structure": {"cell": {"a": 5.764, "b": 3.719, "c": 6.131}, "sites": [["Pt", "4c", 0.0027, 0.25, 0.1936], ["Ge", "4c", 0.3129, 0.25, 0.9126]], "relaxed_in": "r²SCAN", "starting_structure": "a measured one from the Crystallography Open Database", "before_relaxation": {"space_group": "Pnma", "cell": {"a": 5.719, "b": 3.697, "c": 6.084}, "sites": [["Pt", "4c", 0.0005, 0.25, 0.1908], ["Ge", "4c", 0.315, 0.25, 0.91]]}}, "measured": ["Measured at an unlisted temperature: a = 5.719 Å, b = 3.697 Å and c = 6.084 Å (Graeber et al., Acta Crystallographica B 29, 1991, 1973; COD 2107071). The relaxed volume is 2.2% larger. In the measured cell, the relaxed fractional coordinates put every atom within 0.03 Å of its measured place."], "notes_on_the_results": {"notes": ["Relaxed PtGe: space group Pnma, 8 atoms in the primitive cell, 16.43 Å³ per atom, 13.53 g/cm³", "Neighbours: Pt has 6 Ge at 2.48 to 2.68 Å and 4 Pt (2 at 2.96 and 2 at 3.02 Å). Ge has 6 Pt at 2.48 to 2.68 Å. The shortest Ge–Ge distance is 3.04 Å.", "Formation energy: −0.476 eV per atom, from fcc Pt (space group Fm-3m) and Ge (space group Fd-3m).", "Cohesive energy: 5.24 eV per atom, from free atoms. The elements' own are Pt 5.65, Ge 3.87. These all leave out spin–orbit coupling, which usually lowers a free atom's energy more than a bound one's, and so would probably lower the crystal's cohesive energy by up to about 0.33 eV per atom.", "Magnetism: no moments. No lower state came from starting with parallel spins.", "Band gap (r²SCAN): none, so it is a metal. Its electrons could fill whole bands, but these overlap the next by at least 1.62 eV. The density of states at the Fermi level, averaged over about 0.1 eV, is 0.24 per eV per atom."]}, "run_times": {"this_calculation": ["VASP, r²SCAN single point, 3 runs (8 atoms, light settings): from 2.1 min (54 k-points, spin-polarised) to 5.5 min (200 k-points, spin-polarised) on 4 vCPUs (AMD EPYC), summing to 10 min.", "VASP, r²SCAN single point (8 atoms, 350 k-points): 1.9 min on 16 vCPUs (AMD EPYC).", "The learned potential PET-OMat, finite-difference Hessian to precondition DFT's relaxation, 2 runs (8 atoms): 9 to 10 s each on 4 vCPUs (AMD EPYC).", "VASP, r²SCAN relaxation, 2 runs (8 atoms, 3 steps): 2.5 min (144 k-points) and 3.5 min (350 k-points) on 16 vCPUs.", "VASP, r²SCAN single point with band energies (8 atoms, 350 k-points, bands at 176 k-points): 4.5 min on 16 vCPUs (AMD EPYC).", "Together these used 4.0 vCPU-hours."]}}